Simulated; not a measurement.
{"molecule": "SnMeF", "what": "The cross section and rate for the ionisation of fluoro(methyl)tin by electrons, with its polarisability, in the gas", "formula": "CH3FSn", "ligands": {"Me": "methyl"}, "about": "Each species is calculated as one molecule in vacuum, in its lowest form found. Molecules are chosen to fill series, and some have never been made.", "series": ["The ions of MMeF, in the gas", "The ions of SnFX, in the gas", "The ions of SnMeX, in the gas", "The ions of SnMeₙF, in the gas", "The ions of SnMe₂₋ₙFₙ, in the gas", "The ions of SnMeFₙ, in the gas"], "method": {"structure": "The lowest form found of the neutral, a singlet, from starts that the learned potential OrbMol-v2 proposed. It was relaxed in ωB97X-D3(BJ), in PySCF.", "cross_section": "The binary-encounter-Bethe (BEB) model of Kim and Rudd (Phys. Rev. A 50, 3954), a formula with no fitted constant, on the binding and kinetic energies of Hartree–Fock orbitals from PySCF 2.15.1. Those are in def2-TZVP. The level with the largest share (94%) of the orbital that ωB97X-D3(BJ)'s ion lacks is moved to ωB97M-V's vertical ionisation energy, as is any that lies above that, and the others keep Hartree–Fock's energies, which are often too deep. The rates depend strongly on those levels, so they're rougher than the peak. It's the total over all the ions that a collision gives, but leaves out excitation followed by autoionisation. Orbitals of like energies are listed together. Atoms beyond Ne have that basis uncontracted, and SBKJC core potentials, after Huo and Kim (Chem. Phys. Lett. 319, 576). Ionisation from those cores is left out.", "on_G₀W₀'s_levels": "The same sum, on ωB97X-D3(BJ)'s orbitals in that basis, with their binding energies from PySCF's G₀W₀ (density-fitted, by analytic continuation), and with no level moved. Each estimates a band of the photoelectron spectrum, without spin–orbit coupling, though beyond about 20 eV a real band often breaks up into satellites. Levels that DFT puts deeper than 40 eV only keep DFT's energies, and are marked so. A level's make-up is Löwdin's, in the free atoms' orbitals.", "dipole_and_polarisability": "ωB97M-V without its VV10 term, in PySCF, with all electrons in x2c-TZVPPall and diffuse functions. The polarisability is the electronic part alone, from the dipole in small static fields."}, "checks_against_measurements": ["On 13 measured peak cross sections of main-group molecules (etchants, CO2 and halides of Si, Ga, Ge and Sn), BEB on Hartree–Fock's levels is off by a mean of 1.54 Å² (20.6%), and it misses the limits that were set beforehand (20% in values, 50% in their differences, and 85% of those with the right sign). Its mean signed error is -9.8%, and its largest is 3.71 Å². Its differences between related molecules are 38% off, and 10 of the 11 that are clearly not zero have the right sign. On those 13, BEB on G₀W₀'s levels is off by 22.7%, and misses the limits too. On 7 more (alcohols, oxides of nitrogen and C2H2), which are too few to judge, the two are off by 12.5% and 20.6%, or 16.1% and 19.5% with a rough value for SiMe4.", "The rates, and the cross sections away from the peak, aren't checked.", "On 240 measured photoelectron bands up to 20 eV, of 50 small closed-shell molecules with no metal (matched in order), G₀W₀ is off by a mean of 0.24 eV (1.6%) and at most 1.0 eV, which passes the limit of 3% that was set beforehand. On 58 measured first bands of closed shells, many with heavy atoms, G₀W₀ is off by a mean of 0.15 eV (1.3%) and at most 0.5 eV, which passes the limit of 3% that was set beforehand. Radicals' aren't checked.", "On 16 measured polarisabilities (of hydrides, halides, three metallocenes and OsO4), ωB97M-V is off by a mean of 0.31 Å³ (3.6%), which passes the limit of 6% that was set beforehand, as do its trends. It had no case like this one, so this counts as unchecked."], "vertical_ionisation_energy_eV": {"ωB97M-V": 8.94, "PBE0-D3(BJ)": 8.84, "r²SCAN-D4": 8.77, "B2GP-PLYP-D3(BJ)": 8.92, "CCSD(T)": 9.01}, "Hartree–Fock_orbitals_[binding_eV,kinetic_eV,electrons]": [[9.0, 19.8, 2, "moved to the ionisation energy"], [13.3, 36.4, 2], [14.9, 31.6, 4], [15.7, 72.8, 4], [17.6, 55.4, 2], [25.3, 31.9, 2], [40.3, 104.2, 2], [305.0, 435.9, 2], [713.2, 1013.4, 2]], "BEB_cross_section_Å²": {"10 eV": 0.242, "12 eV": 0.698, "15 eV": 1.37, "20 eV": 3.08, "30 eV": 5.44, "50 eV": 7.28, "70 eV": 7.65, "100 eV": 7.43, "200 eV": 5.91, "500 eV": 3.49, "1000 eV": 2.12}, "its_peak": {"eV": 72, "Å²": 7.65}, "BEB_rate_coefficient_for_Maxwellian_electrons_m³_per_s": {"kT = 2 eV": {"value": 3.3e-16, "with_the_methods'_highest_and_lowest_ionisation_energies": [3.1e-16, 3.7e-16]}, "kT = 3 eV": {"value": 2.1e-15, "with_the_methods'_highest_and_lowest_ionisation_energies": [2.1e-15, 2.3e-15]}, "kT = 5 eV": {"value": 1.2e-14, "with_the_methods'_highest_and_lowest_ionisation_energies": [1.2e-14, 1.2e-14]}, "kT = 10 eV": {"value": 5.7e-14, "with_the_methods'_highest_and_lowest_ionisation_energies": [5.6e-14, 5.8e-14]}}, "on_G₀W₀'s_levels": {"G₀W₀_levels_[binding_eV,kinetic_eV,electrons,make-up]": [[9.0, 24.0, 2, "32% Sn 5p, 31% C 2p"], [12.5, 53.6, 2, "52% F 2p, 21% C 2p"], [13.4, 75.0, 4, "86% F 2p"], [14.2, 27.8, 4, "55% C 2p, 34% H 1s"], [15.9, 41.5, 2, "42% F 2p, 38% Sn 5s"], [22.2, 32.5, 2, "51% C 2s, 39% H 1s"], [34.3, 104.8, 2, "92% F 2s"], [279.0, 435.5, 2, "99% C 1s", "DFT's"], [671.7, 1012.9, 2, "100% F 1s", "DFT's"]], "BEB_cross_section_Å²": {"10 eV": 0.197, "12 eV": 0.603, "15 eV": 1.47, "20 eV": 3.43, "30 eV": 6.04, "50 eV": 8.03, "70 eV": 8.43, "100 eV": 8.17, "200 eV": 6.49, "500 eV": 3.83, "1000 eV": 2.33}, "its_peak": {"eV": 72, "Å²": 8.43}, "BEB_rate_coefficient_for_Maxwellian_electrons_m³_per_s": {"kT = 2 eV": 3.1e-16, "kT = 3 eV": 2.2e-15, "kT = 5 eV": 1.3e-14, "kT = 10 eV": 6.2e-14}, "agreement": "Its first level, at 9.02 eV, is 1% above ωB97M-V's vertical ionisation energy without its spin–orbit shift. Its peak is 10% above that on Hartree–Fock's levels, and its rate at kT = 3 eV is 1% above theirs."}, "in_ωB97M-V": {"dipole_moment_D": 2.82, "mean_polarisability_Å³": 8.39}, "atoms_in_ωB97X-D3(BJ)_Å": "Sn 0.000 0.000 0.000; C 1.542 1.489 -0.286; H 1.995 1.720 0.683; H 2.328 1.068 -0.920; H 1.171 2.412 -0.739; F 1.254 -1.284 0.773", "run_times": ["ωB97X-D3(BJ) relaxations of a neutral species, with its vibrations, and its single points in four functionals and with spin–orbit coupling, and its ions at that structure, its Hartree–Fock orbitals and its dipole in small fields, in PySCF (6 atoms): 195 s on 4 vCPUs (AMD EPYC).", "ωB97X-D3(BJ) single points of a neutral and its cation, with the neutral's Hartree–Fock orbitals and G0W0 levels, in PySCF (6 atoms): 24 s on 4 vCPUs (Intel Xeon)."]}